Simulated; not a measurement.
{"material": "amorphous SiO₂/largely crystalline HfO₂ with an oxide layer of 50% Pm and 50% Sm, at 10.9×10¹⁴ cations/cm²", "family": "thinner and thicker dipole layers between amorphous silica and largely crystalline hafnia", "design": {"dopant": "Pm", "codopant": "Sm", "share": 50, "cations": 12}, "added_cations_1e14_per_cm2": {"Pm": 5.44, "Sm": 5.44}, "method": "Learned potentials made this structure. NEP89 quenched the two films, and PET-MAD relaxed them, and then, with every mass set to 25 u, melted the middle of the stack at 5000 K, held it at 3200 K for 4.5 ps, cooled it to 1400 K in 9 ps and then to 100 K, and relaxed it. r²SCAN in our DFT code at 500 eV (PAW, Γ point, dipole correction) then relaxed it for up to 12 steps, towards 0.12 eV/Å. Atoms tagged 0 stayed where the potentials put them, and those tagged 2 moved as one body. The undoped stacks' and crystalline oxides' values were calculated beforehand in our DFT code, with the same PAW files. A threshold shift is the vacuum step of a blank, which is the same stack with a layer of HfO₂, less this stack's. The learned potential is poor for open 4f shells, so it melted La in place of Pm, and only the DFT relaxation tells the two apart. There Pm is trivalent, with its 4f electrons held in the core, so their levels are left out of the gap. The learned potential is poor for open 4f shells, so it melted Y in place of Sm, and only the DFT relaxation tells the two apart. There Sm is trivalent, with its 4f electrons held in the core, so their levels are left out of the gap. The blank's layer has as many cations as this one. What HSE06 adds to the blank is taken from a blank with eight. No cell was tested for whether bonds still join the silica to the hafnia.", "check_against_measurements": "At this dose the method failed its check. With La, Al and Y, mean shifts from the blank were 0.37 V off, where predicting no shift gives 0.29, though the three came out in the measured order. From the stack with no layer, which wasn't the check's zero, they were 0.20 V off. The measured values were interpolated or scaled from other doses, and the other elements and quantities are unchecked at this one. No measured shift was compared for Pm. No measured shift was compared for Sm.", "limits": "There is no silicon channel, gate metal or fixed charge, and the layer was put at the interface by hand. The potentials have no explicit long-range electrostatics. PET-MAD's energies favour large dipoles more than r²SCAN's do, so it probably exaggerates differences between layers. The slab's free faces can set its gap. The melt's height is fixed by an assumed volume for each oxide, which the added thickness mostly repeats.", "note": "This is one small glass. Its step scatters from glass to glass by 0.6 to 1.2 V, depending on the layer, so only the mean of many is a prediction. A state's shares are as our DFT code divides it among the atoms, and another division would give other shares.", "caution": "Some of these results are doubtful; see the notes after them.", "zero_of_the_shifts": "The blank only adds HfO₂ to HfO₂, which should shift nothing, yet its vacuum step lies 0.41 ± 0.05 V from that of the stack with no layer, for an unknown cause. So the zero of these shifts is unsure by about that much, and those from the blank were mostly more negative than the measured ones.", "threshold_shift_of_all_cells_V": {"mean": -0.766, "standard_error": 0.071, "cells": 128, "mean_from_the_stack_with_no_layer": -0.356}, "r2SCAN": {"vacuum_step_hafnia_less_silica_eV": 0.022, "slab_gap_eV": 3.928, "highest_filled_state_shares": {"O": 0.93, "Si": 0.0, "Hf": 0.04, "Pm": 0.0, "Sm": 0.02}, "lowest_empty_state_shares": {"O": 0.67, "Si": 0.17, "Hf": 0.0, "Pm": 0.12, "Sm": 0.03}, "threshold_shift_V": -1.375, "largest_force_left_eV_per_angstrom": 0.515, "dopants": {"Pm": {"effective_coordination_number": 4.77, "oxygen_bond_angstrom": 2.297, "share_of_its_oxygens_on_Si": 0.35, "share_of_its_oxygens_on_Hf": 0.48}, "Sm": {"effective_coordination_number": 5.51, "oxygen_bond_angstrom": 2.333, "share_of_its_oxygens_on_Si": 0.52, "share_of_its_oxygens_on_Hf": 0.3}}, "Si_O_Si_bridges": 41, "oxygens_on_one_Si": 14, "O_O_bonds": 0}, "structure_from_the_learned_potentials": {"cell_angstrom": [10.5, 10.5, 31.0], "elements": "O O O O Si Si O Si Si Si Si O O Si O O O O Si O O O Si O O O Si Si O Si Si Si Si O O O O Si O O O Si O Si O O O O Si O O O O O O Si Si O Si O O O O O Si O O O O Si O O Hf O O O O O O O O O O O O O O Hf O Hf O Hf O O Hf O O O O O Hf Hf O Hf O O O O O Hf O Hf Hf Hf O Hf O Hf O Hf O O O O O O Hf Hf Hf O Hf O O O Hf Hf Hf O O O O Hf Hf O Pm O Pm O Sm O O Pm Pm O O O O O Sm O O Sm O O O Sm O O Sm O O Pm Sm Pm", "tags": "111001101011111101001001001001000101011101111011100000110100111010100101112111121122211222112212121121212222222112221212121211122212112121121112111111111111111111111111111111", "positions_angstrom": [[1.545, 3.627, 10.929], [5.976, 6.413, 11.275], [0.743, 0.704, 14.684], [1.158, 9.436, 7.398], [10.282, 9.322, 8.205], [1.944, 6.556, 15.588], [0.663, 0.71, 19.812], [3.871, 9.848, 6.713], [1.725, 0.862, 13.378], [7.702, 5.45, 6.664], [4.27, 0.046, 9.557], [3.547, 7.256, 10.171], [1.037, 6.302, 10.68], [10.009, 8.065, 15.647], [5.364, 0.375, 12.59], [0.954, 0.409, 12.003], [6.388, 6.367, 6.465], [2.966, 10.306, 13.584], [8.786, 3.986, 9.057], [4.925, 8.612, 6.543], [10.16, 4.691, 9.373], [4.45, 1.598, 9.034], [5.206, 7.167, 7.226], [9.829, 8.854, 12.098], [5.641, 7.363, 8.791], [8.546, 9.056, 5.625], [2.399, 6.995, 11.292], [4.771, 2.083, 7.521], [7.656, 3.997, 5.93], [1.156, 4.812, 9.981], [1.164, 9.407, 5.787], [3.706, 4.853, 8.121], [9.131, 0.048, 6.028], [4.718, 4.989, 9.41], [3.899, 6.18, 7.185], [7.939, 3.772, 10.433], [9.299, 10.493, 7.657], [6.995, 2.901, 11.507], [7.441, 9.355, 12.153], [1.329, 5.181, 15.033], [9.624, 7.906, 7.744], [0.632, 9.463, 11.338], [1.837, 8.46, 11.709], [8.773, 9.548, 13.14], [5.766, 10.016, 10.081], [0.422, 7.996, 5.379], [3.446, 10.385, 10.95], [5.386, 3.006, 11.477], [4.99, 6.513, 10.021], [3.931, 3.467, 7.289], [6.352, 2.299, 7.389], [4.395, 0.877, 6.478], [0.125, 0.099, 5.321], [2.744, 9.601, 5.528], [9.269, 6.654, 15.949], [4.029, 9.845, 12.423], [9.46, 7.758, 6.108], [8.954, 0.625, 13.426], [7.792, 2.586, 6.735], [8.871, 6.288, 5.888], [7.363, 3.182, 13.046], [7.387, 1.336, 11.114], [4.472, 4.236, 13.881], [8.246, 1.367, 5.745], [6.523, 0.032, 11.446], [8.867, 2.793, 7.946], [2.399, 2.324, 13.474], [2.251, 5.004, 8.82], [7.91, 5.144, 8.27], [9.652, 1.313, 14.762], [3.472, 9.816, 8.301], [0.132, 9.447, 9.782], [3.548, 1.678, 17.806], [6.412, 6.013, 15.363], [1.443, 9.569, 25.676], [3.451, 6.955, 15.098], [0.661, 9.598, 21.854], [6.636, 2.994, 15.739], [3.248, 7.888, 19.848], [6.686, 6.07, 25.679], [3.457, 9.652, 21.773], [5.813, 9.305, 16.162], [1.758, 7.818, 23.859], [9.501, 9.574, 25.626], [9.498, 6.078, 25.634], [0.162, 4.14, 19.653], [0.275, 6.065, 21.439], [5.538, 0.821, 25.248], [4.288, 4.328, 23.666], [8.13, 6.074, 24.157], [6.067, 8.146, 20.769], [4.279, 7.641, 21.493], [4.288, 0.821, 23.661], [7.014, 4.323, 23.863], [7.142, 6.235, 20.315], [7.013, 0.822, 23.863], [3.04, 6.078, 22.037], [4.244, 6.081, 25.624], [8.311, 6.066, 22.047], [4.347, 1.063, 16.028], [5.542, 4.322, 25.251], [4.408, 1.099, 21.526], [7.012, 7.823, 23.866], [4.068, 4.307, 21.518], [1.761, 0.821, 23.859], [9.54, 0.822, 23.673], [9.5, 2.572, 25.628], [6.687, 9.573, 25.679], [1.759, 4.325, 23.853], [2.876, 9.57, 24.143], [4.245, 9.573, 25.616], [10.006, 0.758, 21.664], [2.107, 9.635, 19.974], [0.296, 0.82, 25.254], [9.539, 4.325, 23.674], [5.538, 7.822, 25.252], [8.532, 5.992, 12.773], [0.296, 4.321, 25.255], [9.917, 9.014, 16.924], [0.293, 7.819, 25.257], [3.49, 3.497, 16.743], [1.442, 6.067, 25.677], [8.505, 9.516, 22.038], [1.443, 2.574, 25.67], [2.978, 4.117, 19.832], [3.041, 2.576, 22.077], [7.246, 2.345, 20.107], [2.879, 6.072, 24.146], [8.128, 9.572, 24.155], [4.245, 2.573, 25.615], [9.586, 4.335, 21.452], [6.687, 2.572, 25.675], [5.486, 2.892, 21.192], [0.641, 8.279, 19.756], [8.13, 2.572, 24.154], [9.977, 7.886, 21.507], [2.877, 2.574, 24.141], [5.372, 5.798, 21.13], [8.338, 2.537, 21.963], [9.541, 7.819, 23.673], [0.387, 2.6, 21.664], [1.487, 2.675, 19.923], [7.422, 9.526, 20.274], [4.288, 7.821, 23.663], [8.414, 4.758, 14.695], [7.564, 9.837, 18.288], [1.569, 6.145, 19.347], [8.811, 0.836, 16.019], [9.63, 0.445, 18.092], [5.412, 2.254, 18.387], [3.065, 5.957, 12.313], [7.342, 7.824, 16.92], [5.46, 4.521, 17.095], [8.679, 0.713, 20.174], [2.002, 6.674, 17.184], [1.5, 2.268, 17.819], [7.911, 4.334, 20.141], [3.217, 1.205, 19.917], [1.662, 3.212, 15.616], [8.543, 7.749, 19.985], [6.543, 6.208, 18.386], [6.659, 1.017, 16.939], [4.535, 8.398, 12.719], [1.011, 7.854, 15.042], [8.919, 8.721, 14.499], [3.399, 3.783, 12.012], [2.809, 10.126, 18.005], [9.97, 2.885, 14.808], [5.437, 2.413, 14.113], [8.047, 2.124, 18.273], [6.106, 0.513, 20.645], [3.598, 9.24, 16.03], [4.967, 6.393, 13.657], [8.324, 6.79, 10.99]]}, "structure_after_r2SCAN": {"cell_angstrom": [10.5, 10.5, 31.0], "elements": "O O O O Si Si O Si Si Si Si O O Si O O O O Si O O O Si O O O Si Si O Si Si Si Si O O O O Si O O O Si O Si O O O O Si O O O O O O Si Si O Si O O O O O Si O O O O Si O O Hf O O O O O O O O O O O O O O Hf O Hf O Hf O O Hf O O O O O Hf Hf O Hf O O O O O Hf O Hf Hf Hf O Hf O Hf O Hf O O O O O O Hf Hf Hf O Hf O O O Hf Hf Hf O O O O Hf Hf O Pm O Pm O Sm O O Pm Pm O O O O O Sm O O Sm O O O Sm O O Sm O O Pm Sm Pm", "tags": "111001101011111101001001001001000101011101111011100000110100111010100101112111121122211222112212121121212222222112221212121211122212112121121112111111111111111111111111111111", "positions_angstrom": [[1.428, 3.627, 10.927], [5.92, 6.467, 11.221], [0.812, 0.67, 14.661], [1.158, 9.436, 7.398], [10.282, 9.322, 8.205], [1.984, 6.252, 15.361], [0.82, 0.507, 19.728], [3.871, 9.848, 6.713], [1.783, 0.825, 13.353], [7.702, 5.45, 6.664], [4.273, 0.044, 9.554], [3.492, 7.334, 10.072], [1.036, 6.304, 10.667], [9.961, 7.694, 15.522], [5.386, 0.349, 12.537], [0.946, 0.347, 12.023], [6.388, 6.367, 6.465], [3.002, 10.242, 13.582], [8.786, 3.986, 9.057], [4.925, 8.612, 6.543], [10.159, 4.721, 9.29], [4.45, 1.598, 9.034], [5.206, 7.167, 7.226], [9.783, 8.72, 11.946], [5.641, 7.363, 8.791], [8.546, 9.056, 5.625], [2.408, 7.004, 11.253], [4.771, 2.083, 7.521], [7.656, 3.997, 5.93], [1.122, 4.818, 9.964], [1.164, 9.407, 5.787], [3.706, 4.853, 8.121], [9.131, 0.048, 6.028], [4.689, 5.014, 9.418], [3.899, 6.18, 7.185], [8.008, 3.761, 10.465], [9.299, 10.493, 7.657], [7.029, 2.789, 11.471], [7.414, 9.262, 12.133], [1.532, 5.06, 14.413], [9.624, 7.906, 7.744], [0.623, 9.422, 11.316], [1.833, 8.446, 11.723], [8.793, 9.4, 13.07], [5.76, 9.984, 10.047], [0.422, 7.996, 5.379], [3.444, 10.386, 10.943], [5.463, 2.943, 11.25], [4.919, 6.56, 9.995], [3.931, 3.467, 7.289], [6.352, 2.299, 7.389], [4.395, 0.877, 6.478], [0.125, 0.099, 5.321], [2.744, 9.601, 5.528], [9.232, 6.272, 15.717], [4.054, 9.817, 12.392], [9.46, 7.758, 6.108], [9.014, 0.463, 13.372], [7.792, 2.586, 6.735], [8.871, 6.288, 5.888], [7.352, 2.989, 13.016], [7.465, 1.234, 11.036], [4.621, 4.256, 13.707], [8.246, 1.367, 5.745], [6.544, -0.022, 11.407], [8.867, 2.793, 7.946], [2.515, 2.248, 13.416], [2.251, 5.004, 8.82], [7.91, 5.144, 8.27], [9.706, 1.186, 14.69], [3.472, 9.816, 8.301], [0.179, 9.494, 9.754], [3.626, 1.371, 17.626], [6.426, 5.67, 15.583], [1.528, 9.324, 25.52], [3.508, 6.814, 15.166], [0.751, 9.321, 21.683], [6.68, 2.827, 15.712], [3.283, 7.563, 19.687], [6.77, 5.825, 25.522], [3.535, 9.398, 21.597], [5.894, 8.742, 15.931], [1.842, 7.573, 23.703], [9.586, 9.328, 25.47], [9.582, 5.833, 25.477], [0.338, 3.909, 19.548], [0.386, 5.848, 21.231], [5.623, 0.576, 25.091], [4.373, 4.083, 23.51], [8.215, 5.829, 24.001], [6.101, 7.893, 20.599], [4.335, 7.388, 21.351], [4.372, 0.576, 23.505], [7.098, 4.078, 23.707], [7.218, 5.975, 20.239], [7.097, 0.577, 23.706], [3.106, 5.826, 21.885], [4.328, 5.836, 25.468], [8.452, 5.837, 21.912], [4.541, 0.637, 15.935], [5.626, 4.077, 25.094], [4.498, 0.859, 21.363], [7.096, 7.578, 23.709], [4.184, 4.093, 21.382], [1.846, 0.576, 23.703], [9.625, 0.577, 23.516], [9.584, 2.327, 25.472], [6.771, 9.328, 25.523], [1.843, 4.08, 23.697], [2.96, 9.325, 23.987], [4.329, 9.328, 25.46], [10.114, 0.514, 21.524], [2.195, 9.356, 19.819], [0.38, 0.575, 25.098], [9.624, 4.08, 23.518], [5.622, 7.577, 25.095], [7.819, 6.002, 13.034], [0.381, 4.076, 25.098], [9.725, 8.535, 16.853], [0.378, 7.574, 25.101], [3.716, 3.036, 16.27], [1.527, 5.822, 25.521], [8.577, 9.238, 21.899], [1.527, 2.329, 25.514], [3.124, 3.996, 19.661], [3.097, 2.351, 21.862], [7.363, 2.082, 20.016], [2.963, 5.827, 23.989], [8.213, 9.327, 23.999], [4.33, 2.328, 25.459], [9.709, 4.1, 21.303], [6.771, 2.327, 25.518], [5.568, 2.652, 21.036], [0.694, 8.059, 19.518], [8.215, 2.327, 23.997], [10.045, 7.638, 21.342], [2.962, 2.329, 23.985], [5.508, 5.577, 21.172], [8.448, 2.262, 21.819], [9.625, 7.574, 23.517], [0.472, 2.372, 21.554], [1.68, 2.459, 19.884], [7.469, 9.254, 20.15], [4.372, 7.576, 23.507], [8.165, 4.412, 14.666], [7.568, 9.502, 18.181], [1.627, 5.89, 19.201], [8.944, 0.593, 15.939], [9.761, 0.034, 17.997], [5.425, 2.033, 18.24], [3.193, 5.999, 12.198], [7.393, 7.414, 16.908], [5.501, 4.21, 17.096], [8.782, 0.4, 20.058], [1.809, 5.682, 16.898], [1.713, 2.138, 17.786], [8.038, 4.084, 20.034], [3.355, 0.916, 19.732], [1.585, 3.29, 15.656], [8.594, 7.481, 19.835], [6.524, 5.879, 18.367], [6.76, 0.69, 16.803], [4.551, 8.382, 12.72], [1.031, 7.604, 15.084], [9.003, 8.476, 14.353], [3.467, 3.79, 11.863], [2.836, 9.831, 17.797], [9.894, 2.773, 14.749], [5.162, 2.268, 14.229], [8.113, 1.832, 18.21], [6.202, 0.279, 20.529], [3.742, 9.01, 15.816], [5.258, 6.366, 13.678], [8.12, 6.643, 11.176]]}, "notes_on_the_results": {"known_limit": "Where our DFT code holds a lanthanide's 4f shell in the core, it uses pslibrary's PAW files with an added f projector. That projector was set by agreement with VASP, so a repeat in VASP isn't wholly independent. "}, "run_times": ["melt and quench of 2 cells with the learned potential PET-MAD, 64 runs (174 atoms): 3,325 to 5,804 s each on 4 vCPUs (AMD EPYC, Intel Xeon).", "r²SCAN relaxation in our DFT code, 128 runs (174 atoms): 193 to 1,130 s each on 16 vCPUs (AMD EPYC, Intel Xeon).", "HSE06 single point in our DFT code, 4 runs (174 atoms): 570 to 1,102 s each on 16 vCPUs (AMD EPYC, Intel Xeon)."]}